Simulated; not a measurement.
{"formula": "LaRuO4F", "space_group": "C2/m", "property": "magnetic ground state among collinear orders", "method": {"name": "r²SCAN", "program": "dft", "known_error": "On insulators without a U in our tests, it told rightly whether a magnet has a net moment or is an antiferromagnet in 124 of 135, missed measured ordered moments by 0.4 μB on average, and gave an order to 9 of 22 that really have none. Its competing phases and elements may have used one too. Put on one zero, their energies agreed within 0.13 meV per atom in nine of ten, but about one magnetic run in fifty ended in another state."}, "notes": ["The moments are spins alone, and a site's is that within a sphere whose radius is about 0.4 of its atom's shortest bond. That holds only a third to three quarters of a 4d or 5d ion's spin.", "A label such as O1 counts that element's sites, in the structure's order."], "caution": "Some of these results are doubtful; see the notes after them.", "values": {"magnetic_order": "antiferromagnetic", "kind_of_order_is_decided_in_this_method": true, "net_moment_μB_per_formula_unit": 0.0, "site_moments_μB": {"Ru": [0.76, -0.76], "O1": [0.17, -0.17], "O2": [0.18, -0.18], "O3": [0.16, -0.16]}, "list_of_orders": [{"order": "the ground state's order (spins opposed in all of the Ru–Ru pairs at 4.31 Å, all at 4.75 Å and none at 4.92 Å)", "energy_meV_per_magnetic_atom": -10.6}, {"order": "spins opposed in all of the Ru–Ru pairs at 4.31 Å, all at 4.75 Å and half at 4.92 Å", "energy_meV_per_magnetic_atom": -9.5}, {"order": "spins opposed in all of the Ru–Ru pairs at 4.31 Å, all at 4.75 Å and all at 4.92 Å", "energy_meV_per_magnetic_atom": -8.8}, {"order": "spins opposed in all of the Ru–Ru pairs at 4.31 Å, none at 4.75 Å and all at 4.92 Å", "energy_meV_per_magnetic_atom": -8.4}, {"order": "parallel spins", "energy_meV_per_magnetic_atom": 0}]}, "structure": {"cell": {"a": 9.836, "b": 7.543, "c": 7.105, "beta": 105.62}, "sites": [["La", "4i", 0.2045, 0, 0.1067], ["Ru", "4i", 0.3518, 0, 0.7142], ["O", "4i", 0.2509, 0, 0.4736], ["O", "4i", 0.4676, 0, 0.2591], ["O", "8j", 0.1962, 0.3257, 0.1425], ["F", "4i", 0.0163, 0, 0.8249]], "relaxed_in": "r²SCAN", "starting_structure": "a calculated one from the Alexandria database"}, "ground_state": {"method": "r²SCAN", "program": "dft", "energy_above_hull_meV_per_atom": 94}, "notes_on_the_results": {"notes": ["By their coarse meshes of k-points, the list's energies can be several meV off.", "Spins are opposed in all of the Ru–Ru pairs at 4.31 Å and in all at 4.75 Å. The spins form alternating (011) layers, 2.5 Å apart.", "This is the lowest state found from 13 collinear starts. The list's distances and energies, per Ru, are from rougher runs with fewer k-points, on the structure relaxed from parallel spins. With the full k-points, and relaxed only where that promised a gain, this state lies 10.6 meV per Ru below parallel spins. Relaxing this order promised next to no gain, so its structure is the one to which the parallel start relaxed. The list leaves out further states, from −6.4 up.", "Without a U, the gap in r²SCAN of a compound with moments on an open d shell can be several times too narrow.", "The ground state leaves out spin–orbit coupling, which is strong on Ru, and can change or remove the moments, and with them the order and any gap."]}}